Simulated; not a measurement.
{"series": "Core levels after adsorption of BuSH on the close-packed faces of bare metals", "what_changes": "the metal", "about": "These values are gathered from the members' own records, and the series may have further members that aren't given here. A pair of members is compared in the methods that have both. The methods disagree on it if two put it in opposite orders, each by more than any stated margin, and it's otherwise too close to tell if one is within that margin. Signs are counted likewise. A percentage is null where the mean size is within the margin. Agreement between methods doesn't show that they're right.", "quantities": [{"quantity": "S 2p3/2 binding energy from the Fermi level, in eV", "methods_and_checks": ["Plane-wave PAW DFT in VASP 6.6.1, as the difference of total energies with and without a core hole, corrected on a surface for the hole's periodic images. Each functional takes the same structure, which r²SCAN+rVV10 in our DFT code relaxed, mostly from a learned potential's proposal. Each element's binding energies are tied to one measured line, so the functionals' agreement on their size shows little, and it's their changes between members that test them. The runs have a frozen core, and on our test molecules r²SCAN's 2p shifts of Al, Si, P and S were on average 6 to 7% larger than all-electron PySCF's, by up to 0.6 eV, and some metals' were off by as large a share or more. A small shift whose initial- and final-state parts nearly cancel can be off by a larger one. A member with unlike atoms of an element gives the sort that its note names. Unless the quantity names an element, that atom can be of another element from one member to the next, as the one that binds comes first. Outside metals each face has its own zero, its vacuum level, so a change of binding energy between faces includes that of their potentials, and spectra wouldn't show it as it stands. Members can differ in their site and coverage, and their own records have the known errors."], "members": [{"member": "bare Co(0001)", "note": "2p3/2 of S in BuSH, bonded to H and C, and to 2 Co of the surface; its sort is unchecked against measurements", "r²SCAN": 163.83, "RPBE": 163.78, "PBEsol": 163.77}, {"member": "bare Cu(111)", "note": "2p3/2 of S in BuSH, bonded to H and C, and to Cu of the surface; its sort is unchecked against measurements", "r²SCAN": 163.63, "RPBE": 163.62, "PBEsol": 163.56}, {"member": "bare Mo(110)", "note": "2p3/2 of S in BuSH, bonded to H and C, and to 2 Mo of the surface; its sort is unchecked against measurements", "r²SCAN": 164.0, "RPBE": 163.98, "PBEsol": 163.98}, {"member": "bare Ru(0001)", "note": "2p3/2 of S in BuSH, bonded to H and C, and to 2 Ru of the surface; its sort is unchecked against measurements", "r²SCAN": 164.01, "RPBE": 163.99, "PBEsol": 163.98}, {"member": "bare Rh(111)", "note": "2p3/2 of S in BuSH, bonded to H and C, and to 2 Rh of the surface; its sort is unchecked against measurements", "r²SCAN": 164.0, "RPBE": 163.96, "PBEsol": 163.96}, {"member": "bare W(110)", "note": "2p3/2 of S in BuSH, bonded to H and C, and to 2 W of the surface; its sort is unchecked against measurements", "r²SCAN": 164.08, "RPBE": 164.06, "PBEsol": 164.06}, {"member": "bare Ir(111)", "note": "2p3/2 of S in BuSH, bonded to H and C, and to Ir of the surface; its sort is unchecked against measurements", "r²SCAN": 163.59, "RPBE": 163.6, "PBEsol": 163.55}], "agreement": {"margin": 0.1, "all methods": {"on_each_member's_sign": {"agree": 7, "disagree": 0}, "on_each_pair's_order": {"agree": 14, "disagree": 0, "too_close_to_tell": 7}}, "RPBE against r²SCAN": {"on_each_member's_sign": {"agree": 7, "disagree": 0}, "on_each_pair's_order": {"agree": 14, "disagree": 0, "too_close_to_tell": 7}, "mean_difference": -0.0214, "mean_absolute_difference_as_percent_of_the_mean_size": 0.0, "mean_absolute_difference_in_changes_between_members_as_percent_of_their_mean_size": 10.0}, "PBEsol against r²SCAN": {"on_each_member's_sign": {"agree": 7, "disagree": 0}, "on_each_pair's_order": {"agree": 14, "disagree": 0, "too_close_to_tell": 7}, "mean_difference": -0.04, "mean_absolute_difference_as_percent_of_the_mean_size": 0.0, "mean_absolute_difference_in_changes_between_members_as_percent_of_their_mean_size": 10.0}}}, {"quantity": "shift from free BuSH's S bonded to H and C, in eV", "methods_and_checks": ["Plane-wave PAW DFT in VASP 6.6.1, as the difference of total energies with and without a core hole, corrected on a surface for the hole's periodic images. Each functional takes the same structure, which r²SCAN+rVV10 in our DFT code relaxed, mostly from a learned potential's proposal. Each element's binding energies are tied to one measured line, so the functionals' agreement on their size shows little, and it's their changes between members that test them. The runs have a frozen core, and on our test molecules r²SCAN's 2p shifts of Al, Si, P and S were on average 6 to 7% larger than all-electron PySCF's, by up to 0.6 eV, and some metals' were off by as large a share or more. A small shift whose initial- and final-state parts nearly cancel can be off by a larger one. A member with unlike atoms of an element gives the sort that its note names. Unless the quantity names an element, that atom can be of another element from one member to the next, as the one that binds comes first. Outside metals each face has its own zero, its vacuum level, so a change of binding energy between faces includes that of their potentials, and spectra wouldn't show it as it stands. Members can differ in their site and coverage, and their own records have the known errors."], "members": [{"member": "bare Co(0001)", "note": "2p3/2 of S in BuSH, bonded to H and C, and to 2 Co of the surface; counted from free BuSH's S bonded to H and C; its sort is unchecked against measurements", "r²SCAN": -0.2, "RPBE": -0.45, "PBEsol": -0.21}, {"member": "bare Cu(111)", "note": "2p3/2 of S in BuSH, bonded to H and C, and to Cu of the surface; counted from free BuSH's S bonded to H and C; its sort is unchecked against measurements", "r²SCAN": -0.56, "RPBE": -0.79, "PBEsol": -0.6}, {"member": "bare Mo(110)", "note": "2p3/2 of S in BuSH, bonded to H and C, and to 2 Mo of the surface; counted from free BuSH's S bonded to H and C; its sort is unchecked against measurements", "r²SCAN": -0.41, "RPBE": -0.59, "PBEsol": -0.36}, {"member": "bare Ru(0001)", "note": "2p3/2 of S in BuSH, bonded to H and C, and to 2 Ru of the surface; counted from free BuSH's S bonded to H and C; its sort is unchecked against measurements", "r²SCAN": 0.02, "RPBE": -0.16, "PBEsol": 0.07}, {"member": "bare Rh(111)", "note": "2p3/2 of S in BuSH, bonded to H and C, and to 2 Rh of the surface; counted from free BuSH's S bonded to H and C; its sort is unchecked against measurements", "r²SCAN": 0.09, "RPBE": -0.09, "PBEsol": 0.16}, {"member": "bare W(110)", "note": "2p3/2 of S in BuSH, bonded to H and C, and to 2 W of the surface; counted from free BuSH's S bonded to H and C; its sort is unchecked against measurements", "r²SCAN": -0.04, "RPBE": -0.27, "PBEsol": -0.1}, {"member": "bare Ir(111)", "note": "2p3/2 of S in BuSH, bonded to H and C, and to Ir of the surface; counted from free BuSH's S bonded to H and C; its sort is unchecked against measurements", "r²SCAN": 0.11, "RPBE": -0.07, "PBEsol": 0.11}], "agreement": {"margin": 0.1, "all methods": {"on_each_member's_sign": {"agree": 3, "disagree": 0, "too_close_to_tell": 4}, "on_each_pair's_order": {"agree": 17, "disagree": 0, "too_close_to_tell": 4}}, "RPBE against r²SCAN": {"on_each_member's_sign": {"agree": 3, "disagree": 0, "too_close_to_tell": 4}, "on_each_pair's_order": {"agree": 17, "disagree": 0, "too_close_to_tell": 4}, "mean_difference": -0.204, "mean_absolute_difference_as_percent_of_the_mean_size": 100.0, "mean_absolute_difference_in_changes_between_members_as_percent_of_their_mean_size": 11.1}, "PBEsol against r²SCAN": {"on_each_member's_sign": {"agree": 4, "disagree": 0, "too_close_to_tell": 3}, "on_each_pair's_order": {"agree": 17, "disagree": 0, "too_close_to_tell": 4}, "mean_difference": 0.00857, "mean_absolute_difference_as_percent_of_the_mean_size": 19.6, "mean_absolute_difference_in_changes_between_members_as_percent_of_their_mean_size": 19.5}}}, {"quantity": "C 1s binding energy from the Fermi level, in eV", "methods_and_checks": ["Plane-wave PAW DFT in VASP 6.6.1, as the difference of total energies with and without a core hole, corrected on a surface for the hole's periodic images. Each functional takes the same structure, which r²SCAN+rVV10 in our DFT code relaxed, mostly from a learned potential's proposal. Each element's binding energies are tied to one measured line, so the functionals' agreement on their size shows little, and it's their changes between members that test them. The runs have a frozen core, and on our test molecules r²SCAN's 2p shifts of Al, Si, P and S were on average 6 to 7% larger than all-electron PySCF's, by up to 0.6 eV, and some metals' were off by as large a share or more. A small shift whose initial- and final-state parts nearly cancel can be off by a larger one. A member with unlike atoms of an element gives the sort that its note names. Unless the quantity names an element, that atom can be of another element from one member to the next, as the one that binds comes first. Outside metals each face has its own zero, its vacuum level, so a change of binding energy between faces includes that of their potentials, and spectra wouldn't show it as it stands. Members can differ in their site and coverage, and their own records have the known errors."], "members": [{"member": "bare Co(0001)", "note": "1s of C in BuSH, bonded to 2 H, C and S; its sort is unchecked against measurements", "r²SCAN": 285.08, "RPBE": 285.01, "PBEsol": 285.01}, {"member": "bare Cu(111)", "note": "1s of C in BuSH, bonded to 2 H, C and S; its sort is unchecked against measurements", "r²SCAN": 285.36, "RPBE": 285.32, "PBEsol": 285.28}, {"member": "bare Mo(110)", "note": "1s of C in BuSH, bonded to 2 H, C and S; its sort is unchecked against measurements", "r²SCAN": 285.11, "RPBE": 285.08, "PBEsol": 285.09}, {"member": "bare Ru(0001)", "note": "1s of C in BuSH, bonded to 2 H, C and S; its sort is unchecked against measurements", "r²SCAN": 284.94, "RPBE": 284.91, "PBEsol": 284.9}, {"member": "bare Rh(111)", "note": "1s of C in BuSH, bonded to 2 H, C and S; its sort is unchecked against measurements", "r²SCAN": 285.02, "RPBE": 284.97, "PBEsol": 284.98}, {"member": "bare W(110)", "note": "1s of C in BuSH, bonded to 2 H, C and S; its sort is unchecked against measurements", "r²SCAN": 285.02, "RPBE": 284.99, "PBEsol": 285.02}, {"member": "bare Ir(111)", "note": "1s of C in BuSH, bonded to 2 H, C and S; its sort is unchecked against measurements", "r²SCAN": 284.81, "RPBE": 284.8, "PBEsol": 284.77}], "agreement": {"margin": 0.1, "all methods": {"on_each_member's_sign": {"agree": 7, "disagree": 0}, "on_each_pair's_order": {"agree": 12, "disagree": 0, "too_close_to_tell": 9}}, "RPBE against r²SCAN": {"on_each_member's_sign": {"agree": 7, "disagree": 0}, "on_each_pair's_order": {"agree": 12, "disagree": 0, "too_close_to_tell": 9}, "mean_difference": -0.0371, "mean_absolute_difference_as_percent_of_the_mean_size": 0.0, "mean_absolute_difference_in_changes_between_members_as_percent_of_their_mean_size": 11.2}, "PBEsol against r²SCAN": {"on_each_member's_sign": {"agree": 7, "disagree": 0}, "on_each_pair's_order": {"agree": 13, "disagree": 0, "too_close_to_tell": 8}, "mean_difference": -0.0414, "mean_absolute_difference_as_percent_of_the_mean_size": 0.0, "mean_absolute_difference_in_changes_between_members_as_percent_of_their_mean_size": 16.6}}}, {"quantity": "shift from free BuSH's C bonded to 2 H, C and S, in eV", "methods_and_checks": ["Plane-wave PAW DFT in VASP 6.6.1, as the difference of total energies with and without a core hole, corrected on a surface for the hole's periodic images. Each functional takes the same structure, which r²SCAN+rVV10 in our DFT code relaxed, mostly from a learned potential's proposal. Each element's binding energies are tied to one measured line, so the functionals' agreement on their size shows little, and it's their changes between members that test them. The runs have a frozen core, and on our test molecules r²SCAN's 2p shifts of Al, Si, P and S were on average 6 to 7% larger than all-electron PySCF's, by up to 0.6 eV, and some metals' were off by as large a share or more. A small shift whose initial- and final-state parts nearly cancel can be off by a larger one. A member with unlike atoms of an element gives the sort that its note names. Unless the quantity names an element, that atom can be of another element from one member to the next, as the one that binds comes first. Outside metals each face has its own zero, its vacuum level, so a change of binding energy between faces includes that of their potentials, and spectra wouldn't show it as it stands. Members can differ in their site and coverage, and their own records have the known errors."], "members": [{"member": "bare Co(0001)", "note": "1s of C in BuSH, bonded to 2 H, C and S; counted from free BuSH's C bonded to 2 H, C and S; its sort is unchecked against measurements", "r²SCAN": -1.19, "RPBE": -1.41, "PBEsol": -1.21}, {"member": "bare Cu(111)", "note": "1s of C in BuSH, bonded to 2 H, C and S; counted from free BuSH's C bonded to 2 H, C and S; its sort is unchecked against measurements", "r²SCAN": -1.07, "RPBE": -1.28, "PBEsol": -1.13}, {"member": "bare Mo(110)", "note": "1s of C in BuSH, bonded to 2 H, C and S; counted from free BuSH's C bonded to 2 H, C and S; its sort is unchecked against measurements", "r²SCAN": -1.54, "RPBE": -1.69, "PBEsol": -1.5}, {"member": "bare Ru(0001)", "note": "1s of C in BuSH, bonded to 2 H, C and S; counted from free BuSH's C bonded to 2 H, C and S; its sort is unchecked against measurements", "r²SCAN": -1.3, "RPBE": -1.43, "PBEsol": -1.25}, {"member": "bare Rh(111)", "note": "1s of C in BuSH, bonded to 2 H, C and S; counted from free BuSH's C bonded to 2 H, C and S; its sort is unchecked against measurements", "r²SCAN": -1.13, "RPBE": -1.27, "PBEsol": -1.06}, {"member": "bare W(110)", "note": "1s of C in BuSH, bonded to 2 H, C and S; counted from free BuSH's C bonded to 2 H, C and S; its sort is unchecked against measurements", "r²SCAN": -1.35, "RPBE": -1.53, "PBEsol": -1.4}, {"member": "bare Ir(111)", "note": "1s of C in BuSH, bonded to 2 H, C and S; counted from free BuSH's C bonded to 2 H, C and S; its sort is unchecked against measurements", "r²SCAN": -0.92, "RPBE": -1.06, "PBEsol": -0.91}], "agreement": {"margin": 0.1, "all methods": {"on_each_member's_sign": {"agree": 7, "disagree": 0}, "on_each_pair's_order": {"agree": 15, "disagree": 0, "too_close_to_tell": 6}}, "RPBE against r²SCAN": {"on_each_member's_sign": {"agree": 7, "disagree": 0}, "on_each_pair's_order": {"agree": 17, "disagree": 0, "too_close_to_tell": 4}, "mean_difference": -0.167, "mean_absolute_difference_as_percent_of_the_mean_size": 13.8, "mean_absolute_difference_in_changes_between_members_as_percent_of_their_mean_size": 17.4}, "PBEsol against r²SCAN": {"on_each_member's_sign": {"agree": 7, "disagree": 0}, "on_each_pair's_order": {"agree": 15, "disagree": 0, "too_close_to_tell": 6}, "mean_difference": 0.00571, "mean_absolute_difference_as_percent_of_the_mean_size": 3.5, "mean_absolute_difference_in_changes_between_members_as_percent_of_their_mean_size": 25.1}}}, {"quantity": "shift from free BuSH's C bonded to 2 H and 2 C, in eV", "methods_and_checks": ["Plane-wave PAW DFT in VASP 6.6.1, as the difference of total energies with and without a core hole, corrected on a surface for the hole's periodic images. Each functional takes the same structure, which r²SCAN+rVV10 in our DFT code relaxed, mostly from a learned potential's proposal. Each element's binding energies are tied to one measured line, so the functionals' agreement on their size shows little, and it's their changes between members that test them. The runs have a frozen core, and on our test molecules r²SCAN's 2p shifts of Al, Si, P and S were on average 6 to 7% larger than all-electron PySCF's, by up to 0.6 eV, and some metals' were off by as large a share or more. A small shift whose initial- and final-state parts nearly cancel can be off by a larger one. A member with unlike atoms of an element gives the sort that its note names. Unless the quantity names an element, that atom can be of another element from one member to the next, as the one that binds comes first. Outside metals each face has its own zero, its vacuum level, so a change of binding energy between faces includes that of their potentials, and spectra wouldn't show it as it stands. Members can differ in their site and coverage, and their own records have the known errors."], "members": [{"member": "bare Co(0001)", "note": "1s of C in BuSH, bonded to 2 H and 2 C; counted from free BuSH's C bonded to 2 H and 2 C (the mean of 2 such atoms, at 290.67 eV in r²SCAN); its own record has a doubt; its sort is unchecked against measurements. With a hole in every cell the work function is under 2 eV, so the species probably draws too many electrons.", "r²SCAN": -0.6, "RPBE": -0.77, "PBEsol": -0.67}, {"member": "bare Cu(111)", "note": "1s of C in BuSH, bonded to 2 H and 2 C; counted from free BuSH's C bonded to 2 H and 2 C (the mean of 2 such atoms, at 290.67 eV in r²SCAN); its own record has a doubt; its sort is unchecked against measurements. With a hole in every cell the work function is under 2 eV, so the species probably draws too many electrons.", "r²SCAN": -0.84, "RPBE": -1.0, "PBEsol": -0.9}, {"member": "bare Mo(110)", "note": "1s of C in BuSH, bonded to 2 H and 2 C; counted from free BuSH's C bonded to 2 H and 2 C (the mean of 2 such atoms, at 290.67 eV in r²SCAN); its own record has a doubt; its sort is unchecked against measurements. With a hole in every cell the work function is under 2 eV, so the species probably draws too many electrons.", "r²SCAN": -0.86, "RPBE": -0.98, "PBEsol": -0.87}, {"member": "bare Ru(0001)", "note": "1s of C in BuSH, bonded to 2 H and 2 C; counted from free BuSH's C bonded to 2 H and 2 C (the mean of 2 such atoms, at 290.67 eV in r²SCAN); its own record has a doubt; its sort is unchecked against measurements. With a hole in every cell the work function is under 2 eV, so the species probably draws too many electrons.", "r²SCAN": -0.69, "RPBE": -0.81, "PBEsol": -0.71}, {"member": "bare Rh(111)", "note": "1s of C in BuSH, bonded to 2 H and 2 C; the mean of 1 at -0.95 and 1 at -0.75 in r²SCAN; counted from free BuSH's C bonded to 2 H and 2 C (the one at 290.70 eV in r²SCAN, 1.52 and 1.53 Å from its heavy neighbours) and free BuSH's C bonded to 2 H and 2 C (the one at 290.65 eV in r²SCAN, 1.52 and 1.53 Å from its heavy neighbours); its sort is unchecked against measurements", "r²SCAN": -0.85, "RPBE": -1.0, "PBEsol": -0.86}, {"member": "bare W(110)", "note": "1s of C in BuSH, bonded to 2 H and 2 C; the mean of 1 at -0.73 and 1 at -0.82 in r²SCAN; counted from free BuSH's C bonded to 2 H and 2 C (the one at 290.70 eV in r²SCAN, 1.52 and 1.53 Å from its heavy neighbours) and free BuSH's C bonded to 2 H and 2 C (the one at 290.65 eV in r²SCAN, 1.52 and 1.53 Å from its heavy neighbours); its own record has a doubt; its sort is unchecked against measurements. With a hole in every cell the work function is under 2 eV, so the species probably draws too many electrons.", "r²SCAN": -0.77, "RPBE": -0.92, "PBEsol": -0.85}, {"member": "bare Ir(111)", "note": "1s of C in BuSH, bonded to 2 H and 2 C; the mean of 1 at -0.74 and 1 at -0.78 in r²SCAN; counted from free BuSH's C bonded to 2 H and 2 C (the one at 290.70 eV in r²SCAN, 1.52 and 1.53 Å from its heavy neighbours) and free BuSH's C bonded to 2 H and 2 C (the one at 290.65 eV in r²SCAN, 1.52 and 1.53 Å from its heavy neighbours); its sort is unchecked against measurements", "r²SCAN": -0.76, "RPBE": -0.88, "PBEsol": -0.77}], "agreement": {"margin": 0.1, "all methods": {"on_each_member's_sign": {"agree": 7, "disagree": 0}, "on_each_pair's_order": {"agree": 7, "disagree": 0, "too_close_to_tell": 14}}, "RPBE against r²SCAN": {"on_each_member's_sign": {"agree": 7, "disagree": 0}, "on_each_pair's_order": {"agree": 8, "disagree": 0, "too_close_to_tell": 13}, "mean_difference": -0.141, "mean_absolute_difference_as_percent_of_the_mean_size": 18.4, "mean_absolute_difference_in_changes_between_members_as_percent_of_their_mean_size": 22.0}, "PBEsol against r²SCAN": {"on_each_member's_sign": {"agree": 7, "disagree": 0}, "on_each_pair's_order": {"agree": 7, "disagree": 0, "too_close_to_tell": 14}, "mean_difference": -0.0371, "mean_absolute_difference_as_percent_of_the_mean_size": 4.8, "mean_absolute_difference_in_changes_between_members_as_percent_of_their_mean_size": 32.2}}}, {"quantity": "shift from free BuSH's C bonded to 3 H and C, in eV", "methods_and_checks": ["Plane-wave PAW DFT in VASP 6.6.1, as the difference of total energies with and without a core hole, corrected on a surface for the hole's periodic images. Each functional takes the same structure, which r²SCAN+rVV10 in our DFT code relaxed, mostly from a learned potential's proposal. Each element's binding energies are tied to one measured line, so the functionals' agreement on their size shows little, and it's their changes between members that test them. The runs have a frozen core, and on our test molecules r²SCAN's 2p shifts of Al, Si, P and S were on average 6 to 7% larger than all-electron PySCF's, by up to 0.6 eV, and some metals' were off by as large a share or more. A small shift whose initial- and final-state parts nearly cancel can be off by a larger one. A member with unlike atoms of an element gives the sort that its note names. Unless the quantity names an element, that atom can be of another element from one member to the next, as the one that binds comes first. Outside metals each face has its own zero, its vacuum level, so a change of binding energy between faces includes that of their potentials, and spectra wouldn't show it as it stands. Members can differ in their site and coverage, and their own records have the known errors."], "members": [{"member": "bare Co(0001)", "note": "1s of C in BuSH, bonded to 3 H and C; counted from free BuSH's C bonded to 3 H and C; its own record has a doubt; its sort is unchecked against measurements. With a hole in every cell the work function is under 2 eV, so the species probably draws too many electrons.", "r²SCAN": -0.65, "RPBE": -0.85, "PBEsol": -0.76}, {"member": "bare Cu(111)", "note": "1s of C in BuSH, bonded to 3 H and C; counted from free BuSH's C bonded to 3 H and C; its own record has a doubt; its sort is unchecked against measurements. With a hole in every cell the work function is under 2 eV, so the species probably draws too many electrons.", "r²SCAN": -0.96, "RPBE": -1.12, "PBEsol": -1.02}, {"member": "bare Mo(110)", "note": "1s of C in BuSH, bonded to 3 H and C; counted from free BuSH's C bonded to 3 H and C; its own record has a doubt; its sort is unchecked against measurements. With a hole in every cell the work function is under 2 eV, so the species probably draws too many electrons.", "r²SCAN": -0.98, "RPBE": -1.07, "PBEsol": -0.97}, {"member": "bare Ru(0001)", "note": "1s of C in BuSH, bonded to 3 H and C; counted from free BuSH's C bonded to 3 H and C; its own record has a doubt; its sort is unchecked against measurements. With a hole in every cell the work function is under 2 eV, so the species probably draws too many electrons.", "r²SCAN": -0.82, "RPBE": -0.92, "PBEsol": -0.83}, {"member": "bare Rh(111)", "note": "1s of C in BuSH, bonded to 3 H and C; counted from free BuSH's C bonded to 3 H and C; its sort is unchecked against measurements", "r²SCAN": -1.11, "RPBE": -1.25, "PBEsol": -1.13}, {"member": "bare W(110)", "note": "1s of C in BuSH, bonded to 3 H and C; counted from free BuSH's C bonded to 3 H and C; its own record has a doubt; its sort is unchecked against measurements. With a hole in every cell the work function is under 2 eV, so the species probably draws too many electrons.", "r²SCAN": -0.78, "RPBE": -0.91, "PBEsol": -0.87}, {"member": "bare Ir(111)", "note": "1s of C in BuSH, bonded to 3 H and C; counted from free BuSH's C bonded to 3 H and C; its sort is unchecked against measurements", "r²SCAN": -0.86, "RPBE": -0.97, "PBEsol": -0.89}], "agreement": {"margin": 0.1, "all methods": {"on_each_member's_sign": {"agree": 7, "disagree": 0}, "on_each_pair's_order": {"agree": 12, "disagree": 0, "too_close_to_tell": 9}}, "RPBE against r²SCAN": {"on_each_member's_sign": {"agree": 7, "disagree": 0}, "on_each_pair's_order": {"agree": 13, "disagree": 0, "too_close_to_tell": 8}, "mean_difference": -0.133, "mean_absolute_difference_as_percent_of_the_mean_size": 15.1, "mean_absolute_difference_in_changes_between_members_as_percent_of_their_mean_size": 25.0}, "PBEsol against r²SCAN": {"on_each_member's_sign": {"agree": 7, "disagree": 0}, "on_each_pair's_order": {"agree": 13, "disagree": 0, "too_close_to_tell": 8}, "mean_difference": -0.0443, "mean_absolute_difference_as_percent_of_the_mean_size": 5.4, "mean_absolute_difference_in_changes_between_members_as_percent_of_their_mean_size": 29.2}}}, {"quantity": "shift from the substrate's own line, of a surface atom that the species has changed, in eV", "methods_and_checks": ["Plane-wave PAW DFT in VASP 6.6.1, as the difference of total energies with and without a core hole, corrected on a surface for the hole's periodic images. Each functional takes the same structure, which r²SCAN+rVV10 in our DFT code relaxed, mostly from a learned potential's proposal. Each element's binding energies are tied to one measured line, so the functionals' agreement on their size shows little, and it's their changes between members that test them. The runs have a frozen core, and on our test molecules r²SCAN's 2p shifts of Al, Si, P and S were on average 6 to 7% larger than all-electron PySCF's, by up to 0.6 eV, and some metals' were off by as large a share or more. A small shift whose initial- and final-state parts nearly cancel can be off by a larger one. A member with unlike atoms of an element gives the sort that its note names. Unless the quantity names an element, that atom can be of another element from one member to the next, as the one that binds comes first. Outside metals each face has its own zero, its vacuum level, so a change of binding energy between faces includes that of their potentials, and spectra wouldn't show it as it stands. Members can differ in their site and coverage, and their own records have the known errors."], "members": [{"member": "bare Co(0001)", "note": "2p3/2 of surface Co bonded to 9 Co, and to S of the species; its own record has a doubt; its sort is unchecked against measurements", "r²SCAN": -0.1, "RPBE": -0.13, "PBEsol": -0.14}, {"member": "bare Cu(111)", "note": "2p3/2 of surface Cu bonded to 9 Cu, and to S of the species; its sort is unchecked against measurements", "r²SCAN": -0.01, "RPBE": -0.02, "PBEsol": -0.02}, {"member": "bare Mo(110)", "note": "3d5/2 of surface Mo bonded to 10 Mo, and to S of the species; its sort is unchecked against measurements", "r²SCAN": -0.19, "RPBE": -0.21, "PBEsol": -0.21}, {"member": "bare Ru(0001)", "note": "3d5/2 of surface Ru bonded to 9 Ru, and to S of the species; its sort is unchecked against measurements", "r²SCAN": -0.24, "RPBE": -0.24, "PBEsol": -0.22}, {"member": "bare Rh(111)", "note": "3d5/2 of surface Rh bonded to 9 Rh, and to S of the species; its sort is unchecked against measurements", "r²SCAN": -0.14, "RPBE": -0.17, "PBEsol": -0.17}, {"member": "bare W(110)", "note": "4f7/2 of surface W bonded to 10 W, and to S of the species; its sort is unchecked against measurements", "r²SCAN": -0.23, "RPBE": -0.22, "PBEsol": -0.21}, {"member": "bare Ir(111)", "note": "4f7/2 of surface Ir bonded to 9 Ir, and to S of the species; its sort is unchecked against measurements", "r²SCAN": -0.12, "RPBE": -0.13, "PBEsol": -0.14}], "agreement": {"margin": 0.1, "all methods": {"on_each_member's_sign": {"agree": 5, "disagree": 0, "too_close_to_tell": 2}, "on_each_pair's_order": {"agree": 5, "disagree": 0, "too_close_to_tell": 16}}, "RPBE against r²SCAN": {"on_each_member's_sign": {"agree": 5, "disagree": 0, "too_close_to_tell": 2}, "on_each_pair's_order": {"agree": 7, "disagree": 0, "too_close_to_tell": 14}, "mean_difference": -0.0129, "mean_absolute_difference_as_percent_of_the_mean_size": 10.7, "mean_absolute_difference_in_changes_between_members_as_percent_of_their_mean_size": null}, "PBEsol against r²SCAN": {"on_each_member's_sign": {"agree": 5, "disagree": 0, "too_close_to_tell": 2}, "on_each_pair's_order": {"agree": 5, "disagree": 0, "too_close_to_tell": 16}, "mean_difference": -0.0114, "mean_absolute_difference_as_percent_of_the_mean_size": 15.5, "mean_absolute_difference_in_changes_between_members_as_percent_of_their_mean_size": null}}}]}